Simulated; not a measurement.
{"formula": "Ir2AuB2", "space_group": "I4/mmm", "property": "optical response and colour of a metal", "method": {"name": "r²SCAN", "program": "dft", "known_error": "In our tests on 21 metals, its reflectance near 633 nm missed the measured one by 4 percentage points in the median, but by 19 to 28 in copper, TiN and AuAl₂, and in an earlier test by 38 in VN."}, "notes": ["The spectrum is that of independent particles, without local fields or spin–orbit coupling. The free electrons' damping isn't calculated, but taken as 0.1 eV. The transitions between bands are smeared by 0.1 eV, and their lifetimes, which would smooth peaks and dips, are left out.", "A reflectance is a flat surface's at normal incidence, and the colour is that of its mirror reflection in daylight. They and ε are means over polarisations. The film is free-standing and has that mean ε, and the sunlight is AM1.5G. The sphere is far smaller than the wavelength, and a value for a range is a mean over photon energy.", "r²SCAN puts the filled d bands of Au too high, so any transitions from them begin too low, in a true metal by some tenths of an eV.", "The lowest plasmon is taken as the first energy at which ε₁ rises through zero with an ε₂ under 2, or under 5 if that zero is sharp. The strongest peak of energy loss can lie far higher. Over 8 eV ε₁ often grazes zero, so the plasmon can be many eV wide, and another zero could have counted. Its energy hasn't been tested against measurement."], "values": {"unscreened_plasma_energy_of_free_electrons_eV": 4.96, "least_unscreened_plasma_energy_over_polarisations_eV": 1.38, "polarisation_of_plasmon_and_onset": "across c", "lowest_plasmon_eV": 17.88, "interband_onset_eV": null, "reflectance_percent": {"450 nm": 58, "550 nm": 61, "633 nm": 63, "650 nm": 63}, "permittivity_at_633_nm": {"ε1": 2.8, "ε2": 29}, "interband_ε2": {"0.5 eV": 21, "0.75 eV": 16, "1 eV": 20, "1.25 eV": 26, "1.5 eV": 30, "2 eV": 28, "3 eV": 15, "5 eV": 8.0}, "colour_CIELAB": {"L*": 83, "a*": -2, "b*": 2, "C*": 3}, "sunlight_absorbed_by_an_opaque_piece_percent": 39, "daylight_through_a_10_nm_film_percent": 15, "width_of_hyperbolic_range_eV": 0.49, "absorption_of_a_small_sphere_in_water_um2_per_um3": {"400 to 700 nm": 12, "700 to 1350 nm": 3.5}, "mean_interband_ε2_from_800_to_2500_nm": 22}, "structure": {"cell": {"a": 2.926, "c": 14.202}, "sites": [["Ir", "4e", 0, 0, 0.3573], ["Au", "2a", 0, 0, 0], ["B", "4d", 0, 0.5, 0.25]], "relaxed_in": "r²SCAN", "starting_structure": "a calculated one from the Alexandria database"}, "ground_state": {"method": "r²SCAN", "program": "dft", "energy_above_hull_meV_per_atom": 49, "magnetic_order": "none"}, "notes_on_the_results": {"notes": ["The free electrons' plasma energy is 4.96 eV (6.0 across c and 1.4 along c). The plasmon is given for light polarised across c, where the crystal conducts best. That polarisation's ε₁ first rises through zero at 1.07 eV, but with an ε₂ of 28 that is too damped to count as a plasmon. The lowest zero that is sharp, or has little loss, is the plasmon at 17.88 eV.", "Up to 8 eV, the mean ε₂ of the transitions between bands has a local peak of 33 at 1.7 eV. For light polarised across c, the ε₂ of the transitions between bands is already over 1 at 0.3 eV, the lowest energy that is looked at, so no onset is given. A clear window, in which it stays under 1 just above the plasmon, is looked for only where the plasmon lies under 5 eV.", "At 633 nm, by axis, ε is −9.5 + 27i across c and 27 + 32i along c. Depending on the polarisation, it reflects 66% across c and 57% along c, a contrast of 9 points.", "Between 0.5 and 5 eV, a small sphere of it in water absorbs with its most prominent peak at 4.44 eV, where its cross-section for each volume is 58 μm² per μm³ and ε is −1.3 + 5.5i for the polarisation that absorbs most. The sphere's plasmon needs ε₁ near −3.5 and a small ε₂.", "From 0.3 eV, the lowest energy that is looked at, to 0.79 eV the crystal is hyperbolic: ε₁ is negative for one polarisation and positive for another, and in both larger in size than ε₂. The loss matters least at 0.56 eV, where ε is −86 + 41i across c and 30 + 11i along c. Its upper end is set by the negative ε₁, and just beyond it ε is −25 + 25i across c."]}, "run_times": {"this_property": ["r²SCAN single point with independent-particle optics (5 atoms, 1,125 k-points, 62 bands, k·p interpolation between the k-points): 35 s on 4 vCPUs (AMD EPYC)."]}}